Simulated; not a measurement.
{"formula": "SrYON", "space_group": "Pbcm", "property": "band gap", "method": {"name": "HSE06, without phonons or spin–orbit coupling, but for the values that name the coupling", "program": "dft", "known_error": "In our tests on 150 semiconductors to which it gave 1 to 4 eV, HSE06 missed the measured gap by 0.3 eV on average, and was up to about 1 eV too narrow in ionic ones."}, "values": {"band_gap_eV": 2.29, "gap_type": "direct", "valence_top_at": "Γ", "conduction_bottom_at": "Γ", "least_direct_gap_eV": 2.29, "band_gap_with_spin_orbit_eV": 2.29}, "structure": {"cell": {"a": 8.263, "b": 7.207, "c": 5.001}, "sites": [["Sr", "4d", 0.131, 0.0858, 0.25], ["Y", "4d", 0.3831, 0.5877, 0.25], ["O", "4d", 0.1419, 0.434, 0.25], ["N", "4d", 0.3904, 0.9058, 0.25]], "relaxed_in": "r²SCAN", "starting_structure": "a calculated one from the Open Quantum Materials Database"}, "ground_state": {"method": "r²SCAN", "program": "dft", "energy_above_hull_meV_per_atom": 128, "band_gap_eV": 1.68, "magnetic_order": "none"}, "notes_on_the_results": {"notes": ["Spin–orbit coupling doesn't change the gap in r²SCAN on this structure, and so is taken not to change HSE06's."]}, "run_times": {"this_property": ["HSE06 single point with band energies (16 atoms, 54 k-points, bands at 4 k-points): 22 s on 16 vCPUs (AMD EPYC).", "r²SCAN+SOC single point with band energies (16 atoms, 36 k-points, with a search for the band edges over many further k-points): 13 s on 16 vCPUs (AMD EPYC).", "Together these used 9.3 vCPU-minutes.", "Of these, the runs added for a study of the band edges with spin–orbit coupling (methods run: r²SCAN+SOC) used 3.5 vCPU-minutes.", "A calculation may also rest on runs that weren't added for it."]}}